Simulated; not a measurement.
{"formula": "Rb2Ca(SeO3)2", "space_group": "R-3m", "property": "spin–orbit splittings at the band edges", "method": {"name": "r²SCAN with spin–orbit coupling", "program": "dft", "known_error": "In our tests on 11 semiconductors with no atom heavier than tellurium, r²SCAN's split-off energies were typically 5% under the measured ones (in Carrier and Wei, arXiv:cond-mat/0403409), while its gaps are usually too narrow, and its spin splittings have had only one test against measurement (Sakano et al., arXiv:1205.3005)."}, "notes": ["The bands, and so the gap, were made self-consistent with spin–orbit coupling, with no atom moved.", "The crystal has an inversion, which with time reversal keeps every level twofold, so no band's spins are split.", "Coordinates of k are in the reciprocal axes of the conventional cell.", "The remaining notes are on the crystal's structure and ground state.", "The gap in r²SCAN+rVV10 is typically 20 to 30% too narrow, by our tests."], "caution": "The crystal's structure or ground state is in some doubt; see the notes after the results.", "values": {"r²SCAN_gap_without_the_coupling_eV": 4.27, "r²SCAN_gap_with_the_coupling_eV": 4.27, "valence_top_at": "Γ", "conduction_bottom_at": "zone-boundary point k = (0.5, 0, 0.5)", "valence_spin_splitting_meV": 0, "valence_spin_splitting_coefficient_α_eV_Å": 0, "conduction_spin_splitting_meV": 0, "conduction_spin_splitting_coefficient_α_eV_Å": 0}, "structure": {"cell": {"a": 6.003, "c": 23.953}, "sites": [["Rb", "6c", 0, 0, 0.2759], ["Ca", "3a", 0, 0, 0], ["Se", "6c", 0, 0, 0.4179], ["O", "18h", 0.147, 0.853, 0.6127]], "relaxed_in": "r²SCAN+rVV10", "starting_structure": "a calculated one from the Alexandria database"}, "ground_state": {"method": "r²SCAN+rVV10", "program": "dft", "energy_above_hull_meV_per_atom": 74, "magnetic_order": "none"}, "notes_on_the_results": {"notes": ["Without the coupling, neither edge is a threefold level that lies clear of the other bands, so no split-off energy is given.", "The remaining notes are on the crystal's structure and ground state.", "The crystal lies 74 meV per atom above another structure of this formula, one from our own calculations in space group R-3m too but with its atoms arranged differently."]}, "run_times": {"this_property": ["r²SCAN single point, 2 runs (11 atoms): 8 s (49 k-points) and 16 s (196 k-points) on 4 vCPUs (Intel Xeon).", "r²SCAN single point with band energies, 2 runs (11 atoms, 49 k-points): 14 s (bands at 40 k-points) and 14 s (bands at 27 k-points) on 4 vCPUs (Intel Xeon).", "r²SCAN+SOC single point with band energies (11 atoms, 49 k-points, with a search for the band edges over many further k-points): 19 s on 16 vCPUs (Intel Xeon).", "Together these used 8.5 vCPU-minutes."]}}